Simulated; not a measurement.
{"formula": "HfCoCuSn", "space_group": "F-43m", "property": "band gap", "method": {"name": "HSE06, without phonons or spin–orbit coupling", "program": "dft", "known_error": "In our tests HSE06 closed several narrow gaps, of up to 0.3 eV, and an optical one of 0.75 eV. A zero can also be false where the real crystal has a lower symmetry."}, "notes": ["The remaining notes are on the crystal's structure and ground state.", "r²SCAN puts the magnetic metals Cr, Fe and Co too low in energy beside many of their compounds, so one that has been made can seem unstable, most of all where that element is among its competing phases.", "r²SCAN can choose the wrong magnetic order, or give one to a crystal that really has none."], "caution": "The crystal's structure or ground state is in some doubt; see the notes after the results.", "structure": {"cell": {"a": 6.27}, "sites": [["Hf", "4a", 0, 0, 0], ["Co", "4c", 0.25, 0.25, 0.25], ["Cu", "4d", 0.75, 0.75, 0.75], ["Sn", "4b", 0.5, 0.5, 0.5]], "relaxed_in": "r²SCAN", "starting_structure": "a calculated one from the Open Quantum Materials Database"}, "values": {"band_gap_eV": 0.0, "sizes_of_the_largest_moments_within_atomic_spheres_μB": {"Co": 1.62}}, "ground_state": {"method": "r²SCAN", "program": "dft", "energy_above_hull_meV_per_atom": 110, "band_gap_eV": 0.06, "band_gap_with_spin_orbit_eV": 0.07, "magnetic_order": "antiferromagnetic"}, "notes_on_the_results": {"notes": ["The valence and conduction bands overlap, by at least 0.41 eV.", "The remaining notes are on the crystal's structure and ground state.", "In its magnetic order, a distortion strains the crystal by up to 0.2% and shifts atoms by up to 0.01 Å, which is averaged out in the structure that is given.", "Calculated moments can open a gap as narrow as this crystal's in one that is really a metal, as r²SCAN's do in TaSe₂, though a real gap may also be wider."]}, "run_times": {"this_property": ["HSE06 single point with band energies (8 atoms, 64 k-points, bands at 5 k-points, spin-polarised): 30 s on 16 vCPUs (AMD EPYC).", "HSE06 single point (8 atoms, 64 k-points, spin-polarised): 17 s on 16 vCPUs (AMD EPYC).", "Together these used 13 vCPU-minutes."]}}